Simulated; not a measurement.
{"formula": "CuAsTe2", "space_group": "Pnma", "property": "band gap under pressure", "method": {"name": "r²SCAN+rVV10, from cells of slightly less and more volume with the shape and atoms relaxed, at 0 K", "program": "dft", "known_error": "In our tests of r²SCAN on nine mostly stiff crystals without moments, the gap's dE/d ln V was on average 1.0 eV from the measured one and its dE/dP 7 meV per GPa, though a soft crystal's error per GPa can be many times that."}, "notes": ["Its molecules, chains or layers are only weakly bound to one another, so the modulus, and any slope per GPa, is rough.", "The slopes leave out spin–orbit coupling, which can change them.", "The remaining notes are on the crystal's structure and ground state.", "r²SCAN+rVV10 puts Cu's and Ag's filled d levels too high, so such a compound's gap is typically 0.6 to 1.1 eV too narrow, and can close."], "caution": "The crystal's structure or ground state is in some doubt; see the notes after the results.", "structure": {"cell": {"a": 6.639, "b": 4.127, "c": 15.531}, "sites": [["As", "4c", 0.2468, 0.25, 0.0653], ["Cu", "4c", 0.2441, 0.25, 0.8283], ["Te", "4c", 0.1384, 0.25, 0.4083], ["Te", "4c", 0.3631, 0.25, 0.6727]], "relaxed_in": "r²SCAN+rVV10", "starting_structure": "a guess, made by putting other elements into a structure that a learned potential had relaxed, and scaling its cell"}, "values": {"gap_slope_with_pressure_meV_per_GPa": 55.1, "gap_slope_with_log_volume_eV": -2.12, "least_direct_gap_slope_with_log_volume_eV": -2.05, "hydrostatic_bulk_modulus_GPa": 38.4}, "ground_state": {"method": "r²SCAN+rVV10", "program": "dft", "energy_above_hull_meV_per_atom": 39, "band_gap_eV": 0.28, "band_gap_with_spin_orbit_eV": 0.22, "magnetic_order": "none"}, "notes_on_the_results": {"notes": ["With 1% less and more volume (steps of 0.01 in ln V), and the shape and atoms relaxed, the pressure changes by +0.38 and −0.39 GPa, which is a bulk modulus of 38.4 GPa. Each 1% of volume changes a by 0.34%, b by 0.22% and c by 0.44%.", "The r²SCAN+rVV10 gap changes by +20 meV when squeezed and by −22 meV when stretched, so dE/d ln V is −2.12 eV and dE/dP is 55.1 meV per GPa.", "The least direct gap changes by +19 meV when squeezed and by −22 meV when stretched, so its dE/d ln V is −2.05 eV and its dE/dP is 53.4 meV per GPa.", "The remaining notes are on the crystal's structure and ground state.", "The ground state's band edges weren't searched for again with spin–orbit coupling, so its gap with that may be too wide."]}, "run_times": {"this_property": ["r²SCAN+rVV10 relaxation in a fixed cell, 6 runs (16 atoms, 100 k-points): from 15 s (1 step) to 77 s (5 steps) on 16 vCPUs (Intel Xeon), summing to 4.3 min.", "r²SCAN+rVV10 single point with band energies, 3 runs (16 atoms, 48 k-points, bands at 94 k-points): 11 to 30 s each on 16 vCPUs, summing to 70 s.", "Together these used 88 vCPU-minutes."]}}